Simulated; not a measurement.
{"formula": "Ca2SiS4", "space_group": "Pnma", "property": "point defect", "of": {"defect": "F on S's site", "site": ["S", "8d", 0.167, 0.5438, 0.2688]}, "method": {"name": "HSE06 supercell at one k-point, with the atoms held where r²SCAN left them after a search in PBEsol, and corrected for its size", "program": "VASP 6.6.1, with our DFT code for the band gap and the permittivities, and pydefect 0.10.1 for the correction"}, "notes": ["Only the nearest neighbours are listed, so longer bonds may be left out.", "The remaining notes are on the crystal's structure and ground state.", "The gap in r²SCAN is typically 20 to 30% too narrow, by our tests."], "caution": "Some of these results are doubtful; see the notes after them.", "structure": {"cell": {"a": 13.585, "b": 8.19, "c": 6.218}, "sites": [["Ca", "4a", 0, 0, 0], ["Ca", "4c", 0.227, 0.25, 0.4828], ["Si", "4c", 0.4067, 0.25, 0.9055], ["S", "4c", 0.0532, 0.25, 0.7223], ["S", "4c", 0.4074, 0.25, 0.2455], ["S", "8d", 0.167, 0.5438, 0.2688]], "relaxed_in": "r²SCAN", "starting_structure": "a calculated one from the Materials Project"}, "values": {"host_band_gap_eV": 4.25, "stable_charges": [1, -1], "transition_levels": [{"charges": "+1/-1", "above_valence_band_eV": 2.94, "below_conduction_band_eV": 1.31}]}, "ground_state": {"method": "r²SCAN", "program": "our DFT code", "energy_above_hull_meV_per_atom": 0, "magnetic_order": "none"}, "notes_on_the_results": {"notes": ["Charges from +1 to −1 were calculated, in a supercell of 56 atoms whose images lie 10.3 Å apart. There, at one mean-value k-point, away from Γ, VASP relaxed 13 defect structures with PBEsol, and then, with r²SCAN, the best at each charge that the defect held. A relaxation stops, often at its first step in the second functional, once it is predicted to gain under 4 meV more in the first or 8 meV in the second, and that gain is counted. One that runs out of steps may have up to 50 meV left. The size correction (after Kumagai and Oba) uses a static permittivity of 7.5 to 8.0 by axis. Of three sites it is on the one that is lowest at a charge of +1, by 0.03 and 0.05 eV in PBEsol. Its other charges were started only there, and on another site its levels may differ.", "VASP then ran HSE06 on three of the defect's structures and on the perfect cell, with the atoms held. Those are the states that were stable in r²SCAN or might become so, and the hybrid hasn't tested any other charge. The valence-band top is the perfect cell's highest level, moved by r²SCAN's step from its k-point to the true top, and the gap of 4.3 eV is HSE06's by our DFT code.", "As the Fermi level rises through the gap, the defect's charge goes from +1 to −1. (+1/−1) lies 2.94 eV above the valence-band top and 1.31 eV below the conduction-band bottom. It takes more than one electron at once (negative U), and there the charge 0 lies 0.26 eV higher.", "Counting from the valence-band top, the study from r²SCAN's energies, in the same gap, has (+1/−1) at 2.86 eV.", "At a charge of +1, it has 1 Si at 1.71 Å and 1 Ca at 2.80 Å, where S had 1 Si at 2.14 Å and 3 Ca at 2.84 to 2.87 Å (of which 2 Ca are now 3.10 to 3.51 Å away), and lies 0.6 Å off the site. At a charge of −1, it has 3 Ca at 2.27 to 2.40 Å, where S had 1 Si at 2.14 Å and 3 Ca at 2.84 to 2.87 Å (of which 1 Si is now 3.23 Å away), and lies 1.3 Å off the site, and one Ca atom has moved 0.9 Å towards the defect's site.", "HSE06 often makes so wide a gap too narrow, by a few tenths of an eV or, in the widest, by over 2 eV, so levels may lie further from one edge or both than is given, and one just inside the true gap may be missed.", "The remaining notes are on the crystal's structure and ground state.", "Learned potentials relaxed some other structures of this formula and put them higher, and DFT didn't calculate them, so one may still be lower."], "on_the_method": {"known_error": "Twenty donors' levels were 0.13 eV from measured ones on average, but the eight deeper than 0.1 eV were 0.3 off and the worst 1.2."}}, "run_times": {"this_property": ["Our DFT code, r²SCAN single point (28 atoms, 18 k-points): 15 s on 4 vCPUs (Intel Xeon 6975P-C).", "Our DFT code, HSE06 single point with band energies (28 atoms, 8 k-points, bands at 1 k-point): 2.2 min on 16 vCPUs (AMD EPYC).", "Our DFT code, r²SCAN single point with band energies (28 atoms, 32 k-points, bands at 4 k-points): 11 s on 16 vCPUs (AMD EPYC).", "Our DFT code, r²SCAN DFPT Γ-point phonons, permittivity and Born charges with their ground state (28 atoms, 18 k-points, further k-points of its own for the field's response): 91 s on 16 vCPUs (AMD EPYC).", "pydefect, finite-size charge corrections, 14 runs: 2 s each on 4 vCPUs, summing to 28 s.", "Its runs, timed or not, include those on the perfect crystal, and the semilocal search for the defect's structures."]}}